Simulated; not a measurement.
{"material": "amorphous SiO₂/largely crystalline HfO₂ with an oxide layer of 50% Ta and 50% V", "family": "dipole layers between amorphous silica and largely crystalline hafnia", "design": {"dopant": "Ta", "codopant": "V", "share": 50}, "added_cations_1e14_per_cm2": {"Ta": 3.63, "V": 3.63}, "method": "Learned potentials made this structure. NEP89 quenched the two films, and PET-MAD relaxed them, and then, with every mass set to 25 u, melted the middle of the stack at 5000 K, held it at 3200 K for 4.5 ps, cooled it to 1400 K in 9 ps and then to 100 K, and relaxed it. r²SCAN at 500 eV (PAW, Γ point, dipole correction) then relaxed it for up to 12 steps, towards 0.12 eV/Å. Atoms tagged 0 stayed where the potentials put them, and those tagged 2 moved as one body. The undoped stacks' and crystalline oxides' values were calculated beforehand in the DFT code, with the same PAW files. A threshold shift is the vacuum step of a blank, which is the same stack with a layer of HfO₂, less this stack's.", "check_against_measurements": "This method missed its check: for six elements, differences between mean shifts were 0.32 V off, where 0.25 was allowed and predicting no change gives 0.44. That supports a large change's direction, and not its size. The other quantities are unchecked. No measured shift was compared for V.", "limits": "There is no silicon channel, gate metal or fixed charge, and the layer was put at the interface by hand. The potentials have no explicit long-range electrostatics. PET-MAD's energies favour large dipoles more than r²SCAN's do, so it probably exaggerates differences between layers. The slab's free faces can set its gap. The melt's height is fixed by an assumed volume for each oxide, which the added thickness mostly repeats.", "note": "This is one small glass. Its step scatters from glass to glass by 0.6 to 1.2 V, depending on the layer, so only the mean of many is a prediction. A state's shares are as the DFT code divides it among the atoms, and another division would give other shares.", "zero_of_the_shifts": "The blank only adds HfO₂ to HfO₂, which should shift nothing, yet its vacuum step lies 0.26 ± 0.05 V from that of the stack with no layer, for an unknown cause. So the zero of these shifts is unsure by about that much, and those from the blank were mostly more negative than the measured ones.", "threshold_shift_of_all_cells_V": {"mean": -0.324, "standard_error": 0.056, "cells": 124, "mean_from_the_stack_with_no_layer": -0.07}, "r2SCAN": {"vacuum_step_hafnia_less_silica_eV": -1.375, "slab_gap_eV": 2.369, "highest_filled_state_shares": {"O": 0.95, "Si": 0.0, "Hf": 0.05, "V": 0.0, "Ta": 0.0}, "lowest_empty_state_shares": {"O": 0.22, "Si": 0.0, "Hf": 0.02, "V": 0.73, "Ta": 0.03}, "threshold_shift_V": -0.569, "largest_force_left_eV_per_angstrom": 0.031, "dopants": {"Ta": {"effective_coordination_number": 5.16, "oxygen_bond_angstrom": 1.95, "share_of_its_oxygens_on_Si": 0.21, "share_of_its_oxygens_on_Hf": 0.37}, "V": {"effective_coordination_number": 4.03, "oxygen_bond_angstrom": 1.736, "share_of_its_oxygens_on_Si": 0.12, "share_of_its_oxygens_on_Hf": 0.53}}, "Si_O_Si_bridges": 45, "oxygens_on_one_Si": 6, "O_O_bonds": 0}, "structure_from_the_learned_potentials": {"cell_angstrom": [10.5, 10.5, 30.0], "elements": "O O O O O Si Si O Si Si Si Si O O O O O O Si O O O Si O Si Si O Si Si O O O O O O Si O O O O Si O O O O Si Si Si O O O Si Si Si O O O O O O O Si O O O Si O O Si Si O O Hf Hf O Hf Hf O Hf O O O O O Hf O O O O Hf O O Hf Hf Hf Hf Hf O Hf O O Hf Hf O O O O O O O O Hf O O Hf O Hf O O O O O Hf O O Hf O O O O O Hf O O O O Hf O Hf O O O Hf O O V O O O O Ta O Ta Ta O O O O V O O O O O O V V Ta O O O O", "tags": "1110001010101101001111000100110001011100111010110101001111011100011100002121211222111211111221211111222121112222222222212111111221222111211212221111111111111111111111111111", "positions_angstrom": [[7.607, 0.55, 10.082], [1.207, 7.846, 9.687], [9.944, 8.341, 12.568], [3.056, 2.138, 5.323], [9.836, 2.84, 7.616], [6.588, 8.017, 8.573], [9.323, 6.85, 12.106], [6.633, 6.939, 7.368], [2.729, 8.22, 9.334], [5.746, 5.693, 6.881], [5.886, 3.35, 11.445], [9.728, 3.36, 6.062], [9.638, 9.473, 10.296], [2.99, 0.895, 13.694], [7.892, 8.933, 8.418], [2.688, 1.902, 11.235], [4.562, 0.267, 6.49], [6.863, 2.815, 7.556], [6.329, 6.631, 11.522], [4.852, 2.502, 12.403], [7.334, 2.609, 11.737], [6.465, 7.224, 9.998], [1.737, 2.535, 6.157], [1.404, 1.349, 7.233], [3.181, 6.99, 6.736], [0.581, 6.376, 9.951], [0.522, 5.616, 8.565], [4.098, 9.515, 7.357], [10.04, 9.806, 11.818], [5.063, 9.994, 14.614], [2.936, 9.624, 8.509], [5.341, 8.984, 8.246], [10.031, 4.957, 6.187], [0.412, 3.031, 11.922], [1.696, 6.51, 6.335], [1.092, 1.71, 11.224], [3.468, 8.146, 10.736], [3.17, 8.708, 13.395], [3.284, 7.019, 8.371], [5.412, 4.876, 8.242], [3.751, 1.28, 12.29], [0.508, 1.686, 9.725], [5.943, 4.999, 11.584], [1.871, 3.975, 6.925], [3.247, 3.719, 15.652], [6.883, 3.196, 5.961], [0.784, 4.586, 12.299], [1.983, 4.583, 15.117], [3.531, 8.483, 6.234], [1.853, 4.477, 13.505], [0.426, 2.668, 5.201], [4.115, 8.743, 12.068], [5.512, 3.273, 8.356], [0.095, 1.511, 8.188], [9.595, 6.65, 10.517], [7.732, 6.804, 12.324], [1.38, 5.415, 11.015], [10.018, 5.522, 12.77], [6.562, 4.777, 5.832], [4.323, 10.341, 11.74], [9.049, 0.514, 12.317], [8.627, 10.099, 9.221], [9.449, 0.382, 8.091], [4.343, 6.039, 6.156], [8.344, 2.953, 5.354], [7.66, 1.02, 11.642], [5.494, 2.935, 9.921], [5.336, 7.671, 12.312], [0.892, 5.282, 7.027], [4.426, 1.811, 6.114], [4.299, 2.592, 7.537], [5.72, 2.302, 5.266], [7.394, 1.812, 24.369], [0.448, 2.827, 20.672], [2.142, 0.668, 24.788], [0.519, 8.351, 20.636], [3.894, 1.818, 24.369], [5.737, 9.486, 21.039], [7.532, 2.181, 16.867], [2.138, 5.922, 24.796], [0.391, 3.072, 22.79], [9.142, 8.361, 24.738], [7.324, 6.647, 19.293], [9.429, 8.148, 16.917], [3.8, 2.798, 20.642], [5.646, 0.668, 24.792], [0.613, 3.951, 15.843], [4.145, 9.353, 19.015], [2.113, 1.793, 20.793], [7.349, 2.788, 20.698], [0.176, 9.461, 19.095], [0.389, 5.597, 22.982], [3.889, 7.072, 24.366], [9.198, 0.232, 19.368], [9.142, 9.729, 23.26], [5.662, 5.504, 19.59], [7.455, 8.077, 20.705], [5.6, 1.684, 20.912], [8.961, 5.38, 19.464], [9.105, 9.493, 21.14], [9.139, 5.92, 24.799], [0.391, 1.814, 24.369], [5.643, 9.733, 23.263], [2.125, 3.128, 17.88], [5.641, 5.924, 24.796], [2.227, 9.371, 21.186], [7.295, 1.508, 18.937], [2.167, 4.3, 21.058], [7.394, 0.346, 22.971], [5.641, 3.11, 24.743], [9.142, 3.106, 24.752], [2.141, 9.735, 23.26], [2.138, 8.363, 24.732], [0.39, 8.323, 22.779], [7.392, 7.069, 24.368], [0.39, 0.35, 22.974], [9.141, 4.479, 23.277], [7.401, 3.069, 22.79], [5.638, 8.364, 24.738], [4.17, 1.659, 18.843], [3.892, 8.324, 22.78], [8.529, 0.301, 17.162], [2.142, 5.346, 19.208], [1.169, 6.72, 17.927], [9.134, 1.684, 20.832], [5.622, 0.28, 19.386], [1.41, 8.99, 15.513], [7.396, 8.318, 22.782], [3.89, 5.596, 22.983], [8.913, 5.532, 17.442], [3.895, 0.35, 22.976], [5.641, 4.484, 23.274], [2.143, 3.109, 24.744], [7.596, 9.311, 19.068], [9.025, 4.203, 21.143], [5.638, 4.22, 21.166], [0.39, 7.071, 24.366], [9.428, 6.998, 20.57], [3.853, 8.158, 20.636], [9.14, 0.663, 24.79], [7.95, 4.002, 15.426], [7.393, 5.596, 22.982], [2.138, 4.482, 23.272], [3.893, 3.072, 22.787], [4.329, 6.931, 18.662], [4.86, 8.372, 17.547], [2.038, 6.158, 15.514], [7.077, 1.35, 15.061], [9.957, 6.214, 15.284], [0.128, 1.693, 18.862], [3.034, 9.88, 14.92], [0.328, 4.444, 19.284], [7.798, 9.014, 16.971], [0.676, 7.352, 16.252], [2.148, 6.961, 20.401], [6.35, 7.625, 17.007], [3.812, 8.496, 16.272], [3.468, 0.798, 16.265], [0.567, 2.446, 17.306], [9.315, 3.055, 17.189], [6.654, 0.135, 12.576], [3.953, 4.36, 19.145], [5.53, 6.953, 20.994], [5.639, 2.834, 16.919], [7.615, 9.203, 15.039], [6.627, 10.422, 14.304], [9.315, 4.707, 16.048], [3.82, 2.431, 17.034], [7.262, 4.144, 19.174], [0.916, 0.181, 11.86], [0.799, 1.242, 16.321], [5.86, 9.982, 17.39]]}, "structure_after_r2SCAN": {"cell_angstrom": [10.5, 10.5, 30.0], "elements": "O O O O O Si Si O Si Si Si Si O O O O O O Si O O O Si O Si Si O Si Si O O O O O O Si O O O O Si O O O O Si Si Si O O O Si Si Si O O O O O O O Si O O O Si O O Si Si O O Hf Hf O Hf Hf O Hf O O O O O Hf O O O O Hf O O Hf Hf Hf Hf Hf O Hf O O Hf Hf O O O O O O O O Hf O O Hf O Hf O O O O O Hf O O Hf O O O O O Hf O O O O Hf O Hf O O O Hf O O V O O O O Ta O Ta Ta O O O O V O O O O O O V V Ta O O O O", "tags": "1110001010101101001111000100110001011100111010110101001111011100011100002121211222111211111221211111222121112222222222212111111221222111211212221111111111111111111111111111", "positions_angstrom": [[7.627, 0.564, 10.087], [1.242, 7.851, 9.705], [10.011, 8.407, 12.554], [3.056, 2.138, 5.323], [9.836, 2.84, 7.616], [6.588, 8.017, 8.573], [9.381, 6.911, 12.12], [6.633, 6.939, 7.368], [2.764, 8.233, 9.361], [5.746, 5.693, 6.881], [5.976, 3.449, 11.408], [9.728, 3.36, 6.062], [9.669, 9.495, 10.284], [3.093, 1.127, 13.639], [7.892, 8.933, 8.418], [2.765, 1.964, 11.151], [4.562, 0.267, 6.49], [6.863, 2.815, 7.556], [6.386, 6.713, 11.534], [4.944, 2.627, 12.376], [7.446, 2.733, 11.648], [6.498, 7.255, 9.999], [1.737, 2.535, 6.157], [1.404, 1.349, 7.233], [3.181, 6.99, 6.736], [0.603, 6.389, 9.944], [0.522, 5.616, 8.565], [4.098, 9.515, 7.357], [10.115, 9.865, 11.786], [5.233, 10.424, 14.734], [2.936, 9.624, 8.509], [5.341, 8.984, 8.246], [10.031, 4.957, 6.187], [0.512, 3.07, 11.946], [1.696, 6.51, 6.335], [1.166, 1.758, 11.199], [3.476, 8.266, 10.788], [3.398, 8.952, 13.497], [3.284, 7.019, 8.371], [5.412, 4.876, 8.242], [3.854, 1.411, 12.22], [0.515, 1.724, 9.724], [6.005, 5.087, 11.571], [1.871, 3.975, 6.925], [3.329, 4.154, 15.67], [6.883, 3.196, 5.961], [0.834, 4.64, 12.309], [2.06, 4.978, 15.085], [3.531, 8.483, 6.234], [1.902, 4.61, 13.515], [0.426, 2.668, 5.201], [4.208, 8.882, 12.086], [5.512, 3.273, 8.356], [0.095, 1.511, 8.188], [9.628, 6.674, 10.53], [7.79, 6.886, 12.332], [1.411, 5.44, 11.004], [10.063, 5.573, 12.79], [6.562, 4.777, 5.832], [4.449, 10.468, 11.707], [9.152, 0.614, 12.248], [8.632, 10.098, 9.22], [9.449, 0.382, 8.091], [4.343, 6.039, 6.156], [8.344, 2.953, 5.354], [7.756, 1.136, 11.606], [5.532, 2.964, 9.921], [5.411, 7.785, 12.292], [0.892, 5.282, 7.027], [4.426, 1.811, 6.114], [4.299, 2.592, 7.537], [5.72, 2.302, 5.266], [7.575, 2.401, 24.463], [0.611, 3.408, 20.78], [2.322, 1.257, 24.882], [0.697, 8.938, 20.727], [4.074, 2.407, 24.462], [5.94, 10.082, 21.103], [7.659, 2.686, 16.904], [2.319, 6.511, 24.89], [0.571, 3.66, 22.884], [9.322, 8.95, 24.831], [7.51, 7.214, 19.419], [9.649, 8.651, 16.942], [3.96, 3.38, 20.734], [5.826, 1.257, 24.885], [0.703, 4.483, 15.93], [4.317, 9.901, 19.089], [2.28, 2.381, 20.916], [7.508, 3.356, 20.786], [0.345, 10.032, 19.176], [0.569, 6.186, 23.075], [4.069, 7.661, 24.46], [9.375, 0.808, 19.449], [9.322, 10.318, 23.353], [5.846, 6.084, 19.704], [7.638, 8.668, 20.797], [5.745, 2.269, 20.976], [9.135, 5.946, 19.561], [9.28, 10.082, 21.229], [9.319, 6.509, 24.893], [0.571, 2.404, 24.463], [5.823, 10.322, 23.357], [2.304, 3.744, 17.961], [5.821, 6.513, 24.889], [2.417, 9.934, 21.276], [7.446, 2.061, 19.014], [2.329, 4.886, 21.144], [7.574, 0.936, 23.065], [5.821, 3.699, 24.837], [9.323, 3.695, 24.845], [2.321, 10.324, 23.354], [2.318, 8.952, 24.826], [0.571, 8.912, 22.873], [7.572, 7.658, 24.462], [0.571, 0.939, 23.067], [9.321, 5.068, 23.37], [7.581, 3.658, 22.884], [5.818, 8.953, 24.832], [4.264, 2.204, 18.907], [4.072, 8.913, 22.874], [8.697, 0.838, 17.223], [2.315, 5.871, 19.249], [1.455, 7.137, 17.805], [9.289, 2.262, 20.922], [5.75, 0.866, 19.446], [1.552, 9.409, 15.497], [7.576, 8.908, 22.875], [4.071, 6.185, 23.077], [9.152, 6.081, 17.533], [4.075, 0.939, 23.069], [5.822, 5.073, 23.367], [2.324, 3.698, 24.837], [7.834, 9.838, 19.128], [9.199, 4.784, 21.237], [5.832, 4.799, 21.271], [0.57, 7.66, 24.459], [9.636, 7.576, 20.631], [4.016, 8.725, 20.716], [9.32, 1.252, 24.883], [8.003, 4.505, 15.593], [7.574, 6.185, 23.076], [2.319, 5.071, 23.366], [4.074, 3.661, 22.88], [4.549, 7.499, 18.741], [5.06, 8.905, 17.633], [2.091, 6.592, 15.273], [7.257, 1.817, 15.084], [9.979, 6.678, 15.258], [0.328, 2.264, 18.988], [3.218, 10.224, 14.95], [0.49, 4.996, 19.361], [8.026, 9.526, 17.079], [0.825, 7.766, 16.19], [2.301, 7.557, 20.368], [6.561, 8.17, 17.106], [3.962, 8.931, 16.382], [3.568, 1.23, 16.261], [0.708, 3.048, 17.437], [9.433, 3.559, 17.292], [6.762, 0.377, 12.648], [4.141, 4.946, 19.274], [5.696, 7.535, 21.101], [5.719, 3.244, 16.945], [7.806, 9.689, 15.141], [6.789, 10.855, 14.391], [9.414, 5.226, 16.119], [3.902, 2.866, 17.046], [7.433, 4.715, 19.267], [1.008, 0.217, 11.819], [0.993, 1.85, 16.459], [6.038, 10.519, 17.478]]}, "run_times": ["melt and quench of 2 cells with the learned potential PET-MAD, 64 runs (172 atoms): 1,992 to 7,139 s each on 4 vCPUs (AMD EPYC, Intel Xeon).", "r²SCAN relaxation, 128 runs (172 atoms): 123 to 1,000 s each on 16 vCPUs (AMD EPYC, Intel Xeon).", "HSE06 single point, 4 runs (172 atoms): 624 to 1,039 s each on 16 vCPUs (AMD EPYC, Intel Xeon)."]}